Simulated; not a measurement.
{"formula": "Ti5MnCo6", "space_group": "Cmmm", "property": "electric field gradients and quadrupole couplings", "method": {"name": "r²SCAN", "program": "dft", "known_error": "In our tests on 74 crystals, none a known magnet or with a U, 83 quadrupole couplings lay typically 10% from the measured ones, but small ones can be far off, and in four salts with nearly degenerate d orbitals Fe's Mössbauer splittings were mostly 1.6 to 3 times too large."}, "notes": ["The gradients are for atoms at rest. Vzz is the tensor's principal value of largest size. A coupling is the size of eQVzz/h, for the isotope's tabulated quadrupole moment Q (Stone, IAEA, INDC(NDS)-0833, 2021). A site's number counts its element's sites in the structure's order.", "The gradients are those of the magnetic state, whose order, uneven filling of the orbitals or slight distortion can give a site a gradient or an asymmetry that the structure's symmetry forbids. Where it makes a site's atoms differ, the largest is given. An NQR line leaves out the hyperfine field of that order, which would split it.", "The remaining notes are on the crystal's structure and ground state.", "r²SCAN puts the magnetic metals Cr, Fe and Co too low in energy beside many of their compounds, so one that has been made can seem unstable, most of all where that element is among its competing phases.", "r²SCAN can give a metal moments that are too large, or that the real one lacks, and can choose the wrong order."], "caution": "Some of these results are doubtful; see the notes after them.", "values": {"sites": {"Ti1": {"Vzz_1e21_V_per_m2": -1.19, "asymmetry": 0.04, "isotope": "49Ti", "quadrupole_coupling_size_MHz": 7.09, "highest_NQR_line_MHz": 1.52}, "Ti2": {"Vzz_1e21_V_per_m2": -0.46, "asymmetry": 0.99, "isotope": "49Ti", "quadrupole_coupling_size_MHz": 2.75, "highest_NQR_line_MHz": 0.526}, "Ti3": {"Vzz_1e21_V_per_m2": -0.2, "asymmetry": 0.93, "isotope": "49Ti", "quadrupole_coupling_size_MHz": 1.22, "highest_NQR_line_MHz": 0.237}, "Mn": {"Vzz_1e21_V_per_m2": 0.35, "asymmetry": 0.04, "isotope": "55Mn", "quadrupole_coupling_size_MHz": 2.82, "highest_NQR_line_MHz": 0.844}, "Co1": {"Vzz_1e21_V_per_m2": 1.93, "asymmetry": 0.39, "Vzz_axis": "along b", "isotope": "59Co", "quadrupole_coupling_size_MHz": 19.6, "highest_NQR_line_MHz": 4.13}, "Co2": {"Vzz_1e21_V_per_m2": -1.12, "asymmetry": 0.09, "Vzz_axis": "at 15° to its shortest bond (to Ti)", "isotope": "59Co", "quadrupole_coupling_size_MHz": 11.4, "highest_NQR_line_MHz": 2.44}}}, "structure": {"cell": {"a": 4.201, "b": 12.599, "c": 5.938}, "sites": [["Ti", "2a", 0, 0, 0], ["Ti", "4i", 0, 0.3328, 0], ["Ti", "4j", 0, 0.3376, 0.5], ["Mn", "2d", 0, 0, 0.5], ["Co", "4l", 0, 0.5, 0.2456], ["Co", "8n", 0, 0.1686, 0.2501]], "relaxed_in": "r²SCAN", "starting_structure": "a calculated one from the Alexandria database"}, "ground_state": {"method": "r²SCAN", "program": "dft", "energy_above_hull_meV_per_atom": 3, "magnetic_order": "ferromagnetic"}, "notes_on_the_results": {"notes": ["By Löwdin's projections, Co1's d orbitals hold 7.81 electrons, and dxy + dx²−y² − (dxz + dyz)/2 − dz² is +0.03, with z along the axis of Vzz; Co2's d orbitals hold 7.80 electrons, and dxy + dx²−y² − (dxz + dyz)/2 − dz² is −0.02, with z along the axis of Vzz. These counts move charge from anions to cations, so they compare only between sites with like neighbours, and to about 0.03 electron. A positive imbalance makes Vzz more positive, but uneven p orbitals, which aren't counted, often outweigh it.", "At Ti1, Ti2, Ti3 and Mn, a coarser mesh of k-points may change the gradient by up to a quarter, or by 0.04 × 10²¹ V/m² where it is small.", "Where the asymmetry is near 1, Vzz's sign and axis say little."]}, "run_times": {"this_property": ["r²SCAN single point with electric field gradients, 2 runs (12 atoms, spin-polarised): 46 s (540 k-points) and 80 s (1,200 k-points) on 16 vCPUs (AMD EPYC).", "r²SCAN single point (12 atoms, 540 k-points, spin-polarised): 57 s on 16 vCPUs (AMD EPYC).", "Together these used 49 vCPU-minutes."]}}